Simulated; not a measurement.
{"formula": "LaNiCuAs2", "space_group": "I-4m2", "property": "orbital make-up of the electronic states", "method": {"name": "r²SCAN, with Löwdin's projections of the states", "program": "our DFT code", "known_error": "In our tests on 61 crystals, our DFT code and VASP agreed within 0.05 eV on a centre and 1 point on a share nine times in ten, but another choice of orbitals often changes a share by 10 to 60% of itself, and typically moves a centre by 0.1 eV, or by 0.3 for an early metal's d and 0.7 for a metal's p."}, "notes": ["Our DFT code projects the states on free atoms' orbitals, made orthogonal by Löwdin's method, and our own script averages over energy, so counts and shares are approximate.", "A shell's centre is the mean energy of the middle 80% of its filled states, over all its element's atoms, and its marks are the means around their 10% and 90% points. Its count includes its share of the bonds, so a formally empty shell has one too.", "Energies are from the Fermi level, and states are counted down to −12 eV, or −17 for La 5d, As 4s and As 4p. A shell may have gaps between its marks, so its centre is a mean and needn't be a level. Weight in a distant band can pull a mark far out, and the centre too.", "Densities of states are of both spins, and are converged to about 5%, except beside narrow peaks and in dips. Those at the Fermi level are averaged over about 0.1 eV, so beside a steep edge they take in its tail.", "The rest of the states lies in shells that aren't named, such as most elements' outer s, or in no orbital, as between the atoms. Most metals' empty p shells aren't projected on, so their neighbours' counts and shares take in part of that weight.", "The d shell of La is wide enough to take in part of the neighbours' states, so its weight in the filled states and at the Fermi level can be too high.", "The f shell of La is empty in the free atom, so its count is mixed in from other states, and its weight in the filled states and at the Fermi level depends much on the projection."], "values": {"filled_shells": {"La 5d": {"electrons_per_atom": 2.2, "centre_eV": null, "lower_mark_eV": null, "upper_mark_eV": -0.5}, "La 4f": {"electrons_per_atom": 0.2, "centre_eV": -1.88, "lower_mark_eV": -5.4, "upper_mark_eV": -0.2}, "Ni 3d": {"electrons_per_atom": 8.9, "centre_eV": -1.91, "lower_mark_eV": -3.6, "upper_mark_eV": -0.8}, "Cu 3d": {"electrons_per_atom": 9.7, "centre_eV": -3.6, "lower_mark_eV": -4.8, "upper_mark_eV": -2.2}, "As 4s": {"electrons_per_atom": 1.6, "centre_eV": -11.69, "lower_mark_eV": -12.5, "upper_mark_eV": -6.9}, "As 4p": {"electrons_per_atom": 3.8, "centre_eV": -3.92, "lower_mark_eV": -5.9, "upper_mark_eV": -0.9}}, "states_at_the_fermi_level_per_eV_per_atom": 0.5, "mean_states_per_eV_per_atom_in_ranges_from_the_fermi_level": {"−1.5 to 0 eV": 0.82, "−0.3 to 0 eV": 0.46, "0 to 0.3 eV": 0.49, "0 to 1.5 eV": 0.34}, "shares_at_the_fermi_level_percent": {"As 4p": 33, "Ni 3d": 29, "La 5d": 20, "La 4f": 5, "Cu 3d": 5, "As 4s": 3, "the rest": 6}, "states_at_the_fermi_level_per_eV_per_atom_of_its_element": {"La 5d": 0.5, "La 4f": 0.12, "Ni 3d": 0.73, "Cu 3d": 0.12, "As 4s": 0.034, "As 4p": 0.41}}, "structure": {"cell": {"a": 4.052, "c": 11.005}, "sites": [["La", "2a", 0, 0, 0], ["Ni", "2c", 0, 0.5, 0.25], ["Cu", "2d", 0, 0.5, 0.75], ["As", "4e", 0, 0, 0.3653]], "relaxed_in": "r²SCAN", "starting_structure": "a calculated one from the Alexandria database"}, "ground_state": {"method": "r²SCAN", "program": "our DFT code", "energy_above_hull_meV_per_atom": 56, "magnetic_order": "none"}, "notes_on_the_results": {"notes": ["Part of La 5d lies far down, among the s bands, which pull its lower mark down to −9.4 eV, and can pull its centre too, which comes out at −2.98 eV, so neither is given as a value.", "Within 1.5 eV of the Fermi level the density of states, per eV and atom and averaged over about 0.1 eV, is highest (1.32) at −1.20 eV. It stays above half of that from −2.23 to −0.63 eV, which reaches beyond those 1.5 eV. Within 1.5 eV of the Fermi level it is lowest (0.25) at +1.20 eV."]}, "run_times": {"this_property": ["Our DFT code, r²SCAN single point with density of states (5 atoms, 9×9×9 k-mesh, 17×17×17 k-mesh for the density of states): 80 s on 4 vCPUs (AMD EPYC)."]}}